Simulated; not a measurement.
{"formula": "Sc2Te3", "space_group": "Fddd", "property": "point defect", "of": {"defect": "interstitial Te"}, "method": {"name": "HSE06 supercell at one k-point, with the atoms relaxed from where r²SCAN+rVV10 left them after a search in PBEsol, and corrected for its size, with r²SCAN+rVV10's changes of energy in a larger supercell of 120 atoms", "program": "VASP 6.6.1, with our DFT code for the band gap and the permittivities, and pydefect 0.10.1 for the correction", "known_error": "This sort of defect wasn't checked systematically, but donors' levels deeper than 0.1 eV were 0.3 eV from measured ones on average, and anion vacancies' 0.5 eV; those tests had no larger supercell and no relaxation in the hybrid."}, "notes": ["Only its likeliest places were calculated, so a lower one may have been missed. Only the nearest neighbours are listed, so longer bonds may be left out.", "The remaining notes are on the crystal's structure and ground state.", "With spin–orbit coupling a gap in r²SCAN+rVV10 is usually too narrow, so it needn't be nearer the real one than the gap without."], "caution": "Some of these results are doubtful; see the notes after them.", "values": {"host_band_gap_eV": 0.61, "stable_charges": [0], "further_charges_may_be_stable": true, "transition_levels": []}, "structure": {"origin_choice": 2, "cell": {"a": 8.255, "b": 11.661, "c": 24.681}, "sites": [["Sc", "16g", 0.125, 0.125, 0.0428], ["Sc", "16g", 0.125, 0.125, 0.3746], ["Te", "16e", 0.378, 0.125, 0.125], ["Te", "32h", 0.1247, 0.3749, 0.5419]], "relaxed_in": "r²SCAN+rVV10", "starting_structure": "a measured one from the Crystallography Open Database"}, "ground_state": {"method": "r²SCAN+rVV10", "program": "our DFT code", "energy_above_hull_meV_per_atom": 0, "magnetic_order": "none"}, "notes_on_the_results": {"notes": ["Charges from 0 to −2 were calculated, in a supercell of 60 atoms whose images lie 11.7 Å apart. There, at one mean-value k-point, away from Γ, VASP relaxed 15 defect structures with PBEsol, and then, with r²SCAN+rVV10, the best at each charge that the defect held. A relaxation stops, often at its first step in the second functional, once it is predicted to gain under 4 meV more in the first or 8 meV in the second, and that gain is counted. One that runs out of steps may have up to 50 meV left. The size correction (after Kumagai and Oba) uses a static permittivity of 22 to 23 by axis, from our DFT code's perturbation theory with r²SCAN. That functional gives this crystal a direct gap of only 0.26 eV, so the permittivity is a rough one, from a coarse k-mesh that avoids the points of high symmetry.", "VASP then relaxed the perfect cell and two of the defect's structures in HSE06, on the same lattice but without dispersion forces. The perfect cell's atoms moved by up to 0.02 Å, which gained 0.02 eV, and the defect's structures were given the same moves beforehand. The valence-band top is the perfect cell's highest level, moved by r²SCAN's step from its k-point to the true top. The gap of 0.61 eV is HSE06's by our DFT code on r²SCAN's structure, plus the 0.01 eV by which relaxing widened it at the cell's k-point. Spin–orbit coupling is left out, and may narrow that gap by up to a few tenths of an eV.", "With r²SCAN+rVV10, VASP also relaxed the states that are stable or nearly so in a larger supercell, of 120 atoms whose images lie 16.0 Å apart, and corrected them likewise. That changed their energies by +0.05 eV at 0. HSE06 wasn't run in that cell, and its energies at those charges are given the same changes.", "The defect is neutral at every Fermi level, with no level found in the gap. No positive state was found to be stable in the gap. No negative state was found to be stable in the gap.", "Counting from the valence-band top, the study from r²SCAN+rVV10's energies, in HSE06's gap of 0.60 eV on r²SCAN's structure, has no level in the gap.", "At a charge of 0, it has 2 Te at 2.73 to 3.08 Å and 3 Sc at 2.86 to 3.07 Å, and one Te atom has moved 1.5 Å away from it.", "The defect's own relaxation in HSE06 gained 0.02 eV at 0 and 0.05 eV at −2.", "No run was made at a positive charge, since the search stops where PBEsol shows no level of the defect's own for more holes, so such a state isn't ruled out.", "Another form of this crystal is 1 meV per atom lower, so this one may be unstable to a distortion that this supercell can't hold.", "The remaining notes are on the crystal's structure and ground state.", "In r²SCAN+rVV10, a gap as narrow as this crystal's is often half the real one, or less."]}, "run_times": {"this_property": ["Our DFT code, r²SCAN single point (20 atoms, 25 k-points): 12 s on 4 vCPUs (AMD EPYC).", "Our DFT code, r²SCAN single point (20 atoms, 96 k-points): 12 s on 16 vCPUs (AMD EPYC).", "Our DFT code, r²SCAN single point with band energies, 2 runs (20 atoms, 48 k-points): 14 s (bands at 18 k-points) and 26 s (bands at 63 k-points) on 16 vCPUs (AMD EPYC).", "Our DFT code, HSE06 single point with band energies, 2 runs (20 atoms, 32 k-points): 2.6 min (bands at 4 k-points) and 3.7 min (bands at 1 k-point) on 32 vCPUs (AMD EPYC).", "Our DFT code, r²SCAN single point with band energies (20 atoms, 32 k-points, bands at 4 k-points): 3 s on one H100 GPU.", "Our DFT code, r²SCAN DFPT permittivity and Born charges with their ground state (20 atoms, 15 k-points): 76 s on one H100 GPU.", "Our DFT code, r²SCAN DFPT Γ-point phonons with their ground state (20 atoms, 15 k-points): 39 min on 16 vCPUs (AMD EPYC).", "pydefect, finite-size charge corrections, 9 runs: 2 to 3 s each on 4 vCPUs, summing to 20 s.", "Its runs, timed or not, include those on the perfect crystal, and the semilocal search for the defect's structures."]}}